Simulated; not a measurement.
{"formula": "CoTiO3", "space_group": "R-3", "property": "relaxed structure and ground state", "method": {"name": "PBE0", "program": "dft", "in_general": "The crystal is relaxed with density functional theory in a plane-wave PAW code, using PBE0, a hybrid functional with a quarter of exact exchange, with spin. DFT starts from a learned potential's guess (PET-MAD or PET-OMat) where that lies near the starting structure, and from the starting structure too where the guess goes far. A few collinear magnetic orders are tried wherever a moment survives, and the relaxation keeps the starting symmetry unless such an order lowers it. All this is at 0 K, for perfectly ordered crystals, without zero-point energy, spin–orbit coupling, a Hubbard U or long-range dispersion forces. Here r²SCAN relaxes each crystal first and searches its magnetic orders. PBE0 then relaxes it again on a coarser k-mesh, and its energy is corrected to the usual mesh by the change that r²SCAN shows between the two. In HSE06, where we tested it, that leaves an error of about 2 meV per atom in an insulator, and up to 20 in a metal. Where both functionals give a crystal no moments and a gap of over 0.15 eV, and r²SCAN shows that the coarser mesh displaces its structure, that is corrected in the same way.", "caveats": ["The hcp Co that was compared keeps the crystal's symmetry. In our tests in HSE06, a state of its d orbitals with lower symmetry lay up to 0.11 eV per atom below that, though still above fcc Co."]}, "notes": ["The hcp Co that was compared keeps the crystal's symmetry. In our tests in HSE06, a state of its d orbitals with lower symmetry lay up to 0.11 eV per atom below that, though still above fcc Co."], "values": {"volume_Å3_per_atom": 10.26, "density_g_per_cm3": 5.01, "band_gap_eV": 4.54, "least_direct_gap_eV": 4.56, "magnetic_order": "antiferromagnetic", "net_spin_moment_μB_per_formula_unit": 0.0, "largest_atomic_spin_moment_μB": 2.6}, "structure": {"cell": {"a": 5.057, "c": 13.895}, "sites": [["Co", "6c", 0, 0, 0.1435], ["Ti", "6c", 0, 0, 0.3547], ["O", "18f", 0.0172, 0.3722, 0.9212]], "relaxed_in": "PBE0", "starting_structure": "a measured one from the Crystallography Open Database", "before_relaxation": {"space_group": "R-3", "cell": {"a": 5.065, "c": 13.92}, "sites": [["Co", "6c", 0, 0, 0.1451], ["Ti", "6c", 0, 0, 0.3535], ["O", "18f", 0.0203, 0.3777, 0.9217]]}}, "measured": ["Measured at an unlisted temperature: a = 5.065 Å and c = 13.920 Å (Newnham et al., Acta Crystallographica 17, 240, 1964; COD 2310633). The relaxed volume is 0.5% smaller. In the measured cell, the relaxed fractional coordinates put every atom within 0.03 Å of its measured place."], "notes_on_the_results": {"notes": ["Relaxed CoTiO₃: space group R-3, 10 atoms in the primitive cell, 10.26 Å³ per atom, 5.01 g/cm³", "Neighbours: Co has 6 O (3 at 2.05 and 3 at 2.19 Å) [CoO₆ octahedron, angles 76 to 102°]. Ti has 6 O (3 at 1.86 and 3 at 2.08 Å) [TiO₆ octahedron, uneven bonds, angles 80 to 103°]. O has 2 Ti at 1.86 and 2.08 Å and 2 Co at 2.05 and 2.19 Å. The shortest Co–Ti distance is 2.94 Å, Ti–Ti 2.98 Å and Co–Co 2.99 Å.", "Formation energy: −2.560 eV per atom, from ferromagnetic fcc Co (space group Fm-3m; PBE0 puts this form 130 meV per atom lower than hcp Co), ω-Ti (space group P6/mmm; PBE0 puts this form 12 meV per atom lower than hcp Ti) and O₂ molecules.", "Magnetism: antiferromagnetic, with no net moment. Spins are parallel out to 2.99 Å, and opposed in all of the Co–Co pairs at 3.99 Å and in none at 5.06 Å. The moments within atomic spheres, whose radii are about 0.4 of each atom's shortest bond and so grow with it, are Co ±2.60, O ±0.05 μB. r²SCAN searched the magnetic orders from nine collinear starts, and its best with opposed spins was then relaxed in PBE0, as were parallel spins. In PBE0 it lies 2.9 meV per Co below them. In r²SCAN itself, the best order with opposed spins lies 5.2 meV per Co below parallel spins.", "r²SCAN had relaxed the crystal to 10.19 Å³ per atom.", "Band gap (PBE0): 4.54 eV, indirect. The least direct gap is 4.56 eV. That is in the zone of the magnetic cell, which is twice as large as the crystal's primitive cell and folds its bands. On this structure r²SCAN's gap is 1.38 eV, and its least direct gap is 1.45 eV."]}, "run_times": {"this_calculation": ["r²SCAN single point, 12 runs: from 2 s (10 atoms, 4×4×4 k-mesh, light settings) to 60 s (20 atoms, 32 k-points, spin-polarised, light settings) on 4 vCPUs, summing to 4.2 min.", "r²SCAN single point, 5 runs (spin-polarised): from 11 s (10 atoms, 8×8×8 k-mesh) to 52 s (10 atoms, 432 k-points) on 16 vCPUs, summing to 1.9 min.", "r²SCAN relaxation (10 atoms, 98 k-points, spin-polarised, 8 steps): 18 s on 16 vCPUs (Intel Xeon).", "PBE0 single point, 4 runs (spin-polarised): from 39 s to 3.1 min (both of those: 10 atoms, 4×4×4 k-mesh) on 16 vCPUs, summing to 7.2 min.", "PBEsol+U single point, 4 runs (spin-polarised): from 2 s (10 atoms, 3×3×3 k-mesh) to 13 s (20 atoms, 16 k-points) on 4 vCPUs, summing to 25 s.", "PBEsol+U search for the lowest filling of the orbitals, 2 runs (spin-polarised, light settings): 30 s (10 atoms, 3×3×3 k-mesh) and 78 s (20 atoms, 16 k-points) on 4 vCPUs (Intel Xeon).", "PBE0 relaxation, 2 runs (spin-polarised, 6 steps): 4.0 min (10 atoms, 4×4×4 k-mesh) and 5.8 min (20 atoms, 32 k-points) on 16 vCPUs.", "r²SCAN single point with band energies, 2 runs (20 atoms, 242 k-points, spin-polarised): 30 s (bands at 47 k-points) and 86 s (bands at 18 k-points) on 16 vCPUs (Intel Xeon).", "PBE0 single point with band energies (20 atoms, 32 k-points, bands at 1 k-point, spin-polarised): 58 s on 16 vCPUs (AMD EPYC).", "Together these used 6.3 vCPU-hours."]}}